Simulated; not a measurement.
{"material": "amorphous Ga₀.₈Zr₀.₂O₁.₆ on 4H-SiC", "family": "amorphous insulators on GaN and silicon carbide", "design": {"channel": "4H-SiC", "host": "Ga", "guest": "Zr", "share": 0.2, "nitrogen": 0}, "what": "one periodic stack of amorphous Ga₀.₈Zr₀.₂O₁.₆ and 4H-SiC(0001), with two interfaces", "formula": "Ga32Zr8C120H24O76Si120", "method": "Quenched from the melt with the learned potential PET-MAD, and partly relaxed in r²SCAN with the channel's inner planes held. The barriers use this stack's line-up, HSE06 edges for the channel, and dielectric-dependent PBE0 edges for the vibrating glass. The channel is two mirrored halves, whose backs are capped with hydrogen and face each other across a gap.", "check_against_measurements": {"summary": "Barriers for holes were compared with 18 photoemission values from three groups, mostly of simple oxides on GaN. A change of insulator within one group's values was 0.63 eV off, against 1.03 eV for predicting no change, but among the metal oxides alone it was hardly better than predicting no change. Barriers for electrons failed the same check (1.6 eV off, no better than no change), and oxynitrides, the interface's own dipole and the other properties are unchecked.", "properties": {"barrier for holes": {"bar": "missed, with an error in a change of 0.63 eV, where 0.5 was allowed and predicting no change gives 1.03", "least_change_taken_as_resolved": "0.65 eV"}}, "failed": {"barrier for electrons": "an error in a change of 1.63 eV, against a bar of 0.50 and 1.60 for predicting no change"}}, "known_limit": "Against 12 measured cases on GaN and SiC, ten of this method's conduction edges were within about 0.8 eV, as often high as low. MgO's was about 3 eV too low, and that of an oxide of Al and Ti 1.5 eV too high. So a change in the barrier for electrons between insulators was no better than predicting none.", "caveats": ["By our own rule, a cell is partly crystallised if its cations' strongest Bragg peak is over half a perfect crystal's. Glassy ones have 0.15 to 0.4 of it, and some lie between.", "The hybrid's gaps of these glasses can miss those of real films by about 2 eV either way. Silica's is 9.9 eV against a measured 8.9 (Afanas'ev and Stesmans, 2000), and MgO's barriers on GaN are 2.3 eV for holes and 0.1 for electrons, against a measured 1.2 and 2.8 (Supardan and colleagues, 2019)."], "quench_ps": 14.4, "partly_crystallised": false, "strongest_bragg_peak_of_the_cations": 0.363, "barriers_ev": {"electrons": -0.543, "holes": 2.533}, "r2scan_gap_at_one_k_point_ev": 2.242, "largest_force_left_ev_angstrom": 0.112, "structure_from_learned_potential": {"lattice_angstrom": [[9.228, 5.328, 0.0], [-9.228, 5.328, 0.0], [0.0, 0.0, 42.849]], "sites_fractional": [["Si", 0.9987, 0.5007, 0.6405], ["Si", 0.1678, 0.8335, 0.6405], ["Si", 0.9989, 0.9998, 0.6386], ["Si", 0.1642, 0.3288, 0.64], ["Si", 0.3351, 0.6635, 0.6399], ["Si", 0.3307, 0.1649, 0.6382], ["Si", 0.4983, 0.4987, 0.6397], ["Si", 0.6686, 0.8363, 0.6393], ["Si", 0.4988, 0.9984, 0.6391], ["Si", 0.6652, 0.3334, 0.6401], ["Si", 0.8321, 0.6678, 0.64], ["Si", 0.8318, 0.1702, 0.639], ["C", 0.1672, 0.6665, 0.6261], ["C", 0.3324, 0.9978, 0.6247], ["C", 0.1649, 0.1649, 0.6239], ["C", 0.3317, 0.4965, 0.625], ["C", 0.5006, 0.8328, 0.625], ["C", 0.4998, 0.3336, 0.6252], ["C", 0.6654, 0.6672, 0.6252], ["C", 0.833, 0.0027, 0.6246], ["C", 0.664, 0.167, 0.6248], ["C", 0.8321, 0.5004, 0.6255], ["C", 0.0007, 0.8327, 0.6253], ["C", 1.0, 0.3354, 0.6253], ["Si", 0.1665, 0.6666, 0.5814], ["Si", 0.3328, 0.9991, 0.5807], ["Si", 0.1662, 0.1665, 0.5805], ["Si", 0.3329, 0.4991, 0.581], ["Si", 0.5002, 0.8333, 0.5809], ["Si", 0.5001, 0.3336, 0.5809], ["Si", 0.6663, 0.6668, 0.581], ["Si", 0.8331, 0.0006, 0.5807], ["Si", 0.666, 0.1668, 0.5808], ["Si", 0.8331, 0.5, 0.5812], ["Si", 0.0004, 0.833, 0.5811], ["Si", 0.0001, 0.3339, 0.5811], ["C", 0.1667, 0.5, 0.5662], ["C", 0.3333, 0.8333, 0.5662], ["C", 0.1667, 1.0, 0.5662], ["C", 0.3333, 0.3333, 0.5662], ["C", 0.5, 0.6667, 0.5662], ["C", 0.5, 0.1667, 0.5662], ["C", 0.6667, 0.5, 0.5662], ["C", 0.8333, 0.8333, 0.5662], ["C", 0.6667, 1.0, 0.5662], ["C", 0.8333, 0.3333, 0.5662], ["C", 0.0, 0.6667, 0.5662], ["C", 0.0, 0.1667, 0.5662], ["Si", 0.1667, 0.5, 0.522], ["Si", 0.3333, 0.8333, 0.522], ["Si", 0.1667, 1.0, 0.522], ["Si", 0.3333, 0.3333, 0.522], ["Si", 0.5, 0.6667, 0.522], ["Si", 0.5, 0.1667, 0.522], ["Si", 0.6667, 0.5, 0.522], ["Si", 0.8333, 0.8333, 0.522], ["Si", 0.6667, 1.0, 0.522], ["Si", 0.8333, 0.3333, 0.522], ["Si", 0.0, 0.6667, 0.522], ["Si", 0.0, 0.1667, 0.522], ["C", 0.1667, 0.6667, 0.5073], ["C", 0.3333, 0.0, 0.5073], ["C", 0.1667, 0.1667, 0.5073], ["C", 0.3333, 0.5, 0.5073], ["C", 0.5, 0.8333, 0.5073], ["C", 0.5, 0.3333, 0.5073], ["C", 0.6667, 0.6667, 0.5073], ["C", 0.8333, 0.0, 0.5073], ["C", 0.6667, 0.1667, 0.5073], ["C", 0.8333, 0.5, 0.5073], ["C", 0.0, 0.8333, 0.5073], ["C", 0.0, 0.3333, 0.5073], ["Si", 0.1667, 0.6667, 0.4633], ["Si", 0.3333, 0.0, 0.4633], ["Si", 0.1667, 0.1667, 0.4633], ["Si", 0.3333, 0.5, 0.4633], ["Si", 0.5, 0.8333, 0.4633], ["Si", 0.5, 0.3333, 0.4633], ["Si", 0.6667, 0.6667, 0.4633], ["Si", 0.8333, 0.0, 0.4633], ["Si", 0.6667, 0.1667, 0.4633], ["Si", 0.8333, 0.5, 0.4633], ["Si", 0.0, 0.8333, 0.4633], ["Si", 0.0, 0.3333, 0.4633], ["C", 1.0, 0.5, 0.4487], ["C", 0.1667, 0.8333, 0.4487], ["C", 0.0, 0.0, 0.4487], ["C", 0.1667, 0.3333, 0.4487], ["C", 0.3333, 0.6667, 0.4487], ["C", 0.3333, 0.1667, 0.4487], ["C", 0.5, 0.5, 0.4487], ["C", 0.6667, 0.8333, 0.4487], ["C", 0.5, 1.0, 0.4487], ["C", 0.6667, 0.3333, 0.4487], ["C", 0.8333, 0.6667, 0.4487], ["C", 0.8333, 0.1667, 0.4487], ["Si", 1.0, 0.5, 0.4045], ["Si", 0.1667, 0.8333, 0.4045], ["Si", 0.0, 0.0, 0.4045], ["Si", 0.1667, 0.3333, 0.4045], ["Si", 0.3333, 0.6667, 0.4045], ["Si", 0.3333, 0.1667, 0.4045], ["Si", 0.5, 0.5, 0.4045], ["Si", 0.6667, 0.8333, 0.4045], ["Si", 0.5, 1.0, 0.4045], ["Si", 0.6667, 0.3333, 0.4045], ["Si", 0.8333, 0.6667, 0.4045], ["Si", 0.8333, 0.1667, 0.4045], ["C", 0.1667, 0.6667, 0.3898], ["C", 0.3333, 0.0, 0.3898], ["C", 0.1667, 0.1667, 0.3898], ["C", 0.3333, 0.5, 0.3898], ["C", 0.5, 0.8333, 0.3898], ["C", 0.5, 0.3333, 0.3898], ["C", 0.6667, 0.6667, 0.3898], ["C", 0.8333, 0.0, 0.3898], ["C", 0.6667, 0.1667, 0.3898], ["C", 0.8333, 0.5, 0.3898], ["C", 0.0, 0.8333, 0.3898], ["C", 0.0, 0.3333, 0.3898], ["H", 0.1667, 0.6667, 0.3648], ["H", 0.3333, 0.0, 0.3648], ["H", 0.1667, 0.1667, 0.3648], ["H", 0.3333, 0.5, 0.3648], ["H", 0.5, 0.8333, 0.3648], ["H", 0.5, 0.3333, 0.3648], ["H", 0.6667, 0.6667, 0.3648], ["H", 0.8333, 0.0, 0.3648], ["H", 0.6667, 0.1667, 0.3648], ["H", 0.8333, 0.5, 0.3648], ["H", 0.0, 0.8333, 0.3648], ["H", 0.0, 0.3333, 0.3648], ["Si", 0.0028, 0.5069, 0.0003], ["Si", 0.1601, 0.8354, 0.9978], ["Si", 0.9974, 0.0075, 0.9993], ["Si", 0.1693, 0.3386, 0.0008], ["Si", 0.3344, 0.6729, 0.9999], ["Si", 0.3322, 0.1678, 0.9999], ["Si", 0.4999, 0.5019, 0.9997], ["Si", 0.6673, 0.8376, 0.0011], ["Si", 0.4997, 0.0035, 0.9987], ["Si", 0.6688, 0.3395, 0.9994], ["Si", 0.8316, 0.6725, 0.9996], ["Si", 0.8358, 0.1758, 0.9982], ["C", 0.168, 0.6719, 0.0143], ["C", 0.3312, 0.0001, 0.0136], ["C", 0.1657, 0.1701, 0.0148], ["C", 0.3352, 0.5053, 0.0143], ["C", 0.5001, 0.8368, 0.0146], ["C", 0.501, 0.3364, 0.0145], ["C", 0.6649, 0.6687, 0.0146], ["C", 0.8318, 0.0066, 0.0145], ["C", 0.6676, 0.1715, 0.0134], ["C", 0.8354, 0.5065, 0.0144], ["C", 0.9967, 0.8388, 0.0141], ["C", 0.0018, 0.3385, 0.0145], ["Si", 0.167, 0.6678, 0.0584], ["Si", 0.3326, 0.9996, 0.0579], ["Si", 0.1662, 0.1668, 0.0586], ["Si", 0.3338, 0.5009, 0.0587], ["Si", 0.4998, 0.834, 0.0587], ["Si", 0.5003, 0.3337, 0.0585], ["Si", 0.6665, 0.6667, 0.0587], ["Si", 0.8332, 0.0016, 0.0585], ["Si", 0.6668, 0.1673, 0.058], ["Si", 0.8338, 0.5014, 0.0585], ["Si", 0.9995, 0.8345, 0.0582], ["Si", 0.0001, 0.3339, 0.0586], ["C", 0.1667, 0.5, 0.0733], ["C", 0.3333, 0.8333, 0.0733], ["C", 0.1667, 1.0, 0.0733], ["C", 0.3333, 0.3333, 0.0733], ["C", 0.5, 0.6667, 0.0733], ["C", 0.5, 0.1667, 0.0733], ["C", 0.6667, 0.5, 0.0733], ["C", 0.8333, 0.8333, 0.0733], ["C", 0.6667, 1.0, 0.0733], ["C", 0.8333, 0.3333, 0.0733], ["C", 0.0, 0.6667, 0.0733], ["C", 0.0, 0.1667, 0.0733], ["Si", 0.1667, 0.5, 0.1175], ["Si", 0.3333, 0.8333, 0.1175], ["Si", 0.1667, 1.0, 0.1175], ["Si", 0.3333, 0.3333, 0.1175], ["Si", 0.5, 0.6667, 0.1175], ["Si", 0.5, 0.1667, 0.1175], ["Si", 0.6667, 0.5, 0.1175], ["Si", 0.8333, 0.8333, 0.1175], ["Si", 0.6667, 1.0, 0.1175], ["Si", 0.8333, 0.3333, 0.1175], ["Si", 0.0, 0.6667, 0.1175], ["Si", 0.0, 0.1667, 0.1175], ["C", 0.1667, 0.6667, 0.1322], ["C", 0.3333, 0.0, 0.1322], ["C", 0.1667, 0.1667, 0.1322], ["C", 0.3333, 0.5, 0.1322], ["C", 0.5, 0.8333, 0.1322], ["C", 0.5, 0.3333, 0.1322], ["C", 0.6667, 0.6667, 0.1322], ["C", 0.8333, 0.0, 0.1322], ["C", 0.6667, 0.1667, 0.1322], ["C", 0.8333, 0.5, 0.1322], ["C", 0.0, 0.8333, 0.1322], ["C", 0.0, 0.3333, 0.1322], ["Si", 0.1667, 0.6667, 0.1763], ["Si", 0.3333, 0.0, 0.1763], ["Si", 0.1667, 0.1667, 0.1763], ["Si", 0.3333, 0.5, 0.1763], ["Si", 0.5, 0.8333, 0.1763], ["Si", 0.5, 0.3333, 0.1763], ["Si", 0.6667, 0.6667, 0.1763], ["Si", 0.8333, 0.0, 0.1763], ["Si", 0.6667, 0.1667, 0.1763], ["Si", 0.8333, 0.5, 0.1763], ["Si", 0.0, 0.8333, 0.1763], ["Si", 0.0, 0.3333, 0.1763], ["C", 1.0, 0.5, 0.1909], ["C", 0.1667, 0.8333, 0.1909], ["C", 0.0, 0.0, 0.1909], ["C", 0.1667, 0.3333, 0.1909], ["C", 0.3333, 0.6667, 0.1909], ["C", 0.3333, 0.1667, 0.1909], ["C", 0.5, 0.5, 0.1909], ["C", 0.6667, 0.8333, 0.1909], ["C", 0.5, 1.0, 0.1909], ["C", 0.6667, 0.3333, 0.1909], ["C", 0.8333, 0.6667, 0.1909], ["C", 0.8333, 0.1667, 0.1909], ["Si", 1.0, 0.5, 0.235], ["Si", 0.1667, 0.8333, 0.235], ["Si", 0.0, 0.0, 0.235], ["Si", 0.1667, 0.3333, 0.235], ["Si", 0.3333, 0.6667, 0.235], ["Si", 0.3333, 0.1667, 0.235], ["Si", 0.5, 0.5, 0.235], ["Si", 0.6667, 0.8333, 0.235], ["Si", 0.5, 1.0, 0.235], ["Si", 0.6667, 0.3333, 0.235], ["Si", 0.8333, 0.6667, 0.235], ["Si", 0.8333, 0.1667, 0.235], ["C", 0.1667, 0.6667, 0.2498], ["C", 0.3333, 0.0, 0.2498], ["C", 0.1667, 0.1667, 0.2498], ["C", 0.3333, 0.5, 0.2498], ["C", 0.5, 0.8333, 0.2498], ["C", 0.5, 0.3333, 0.2498], ["C", 0.6667, 0.6667, 0.2498], ["C", 0.8333, 0.0, 0.2498], ["C", 0.6667, 0.1667, 0.2498], ["C", 0.8333, 0.5, 0.2498], ["C", 0.0, 0.8333, 0.2498], ["C", 0.0, 0.3333, 0.2498], ["H", 0.1667, 0.6667, 0.2747], ["H", 0.3333, 0.0, 0.2747], ["H", 0.1667, 0.1667, 0.2747], ["H", 0.3333, 0.5, 0.2747], ["H", 0.5, 0.8333, 0.2747], ["H", 0.5, 0.3333, 0.2747], ["H", 0.6667, 0.6667, 0.2747], ["H", 0.8333, 0.0, 0.2747], ["H", 0.6667, 0.1667, 0.2747], ["H", 0.8333, 0.5, 0.2747], ["H", 0.0, 0.8333, 0.2747], ["H", 0.0, 0.3333, 0.2747], ["O", 0.2383, 0.1415, 0.8419], ["Zr", 0.4847, 0.6847, 0.8797], ["Ga", 0.7849, 0.7841, 0.7038], ["Ga", 0.0295, 0.2281, 0.9348], ["Ga", 0.6448, 0.5811, 0.7724], ["O", 0.1328, 0.6902, 0.9086], ["O", 0.6855, 0.358, 0.9613], ["O", 0.3285, 0.4636, 0.7344], ["O", 0.2211, 0.6548, 0.7324], ["O", 0.7303, 0.9432, 0.788], ["O", 0.9612, 0.0031, 0.8492], ["O", 0.9615, 0.2221, 0.7949], ["O", 0.0016, 0.5089, 0.8529], ["O", 0.5726, 0.3137, 0.8548], ["O", 0.1336, 0.8199, 0.9608], ["Ga", 0.5576, 0.8095, 0.7686], ["O", 0.7707, 0.1188, 0.7324], ["O", 0.3833, 0.1235, 0.7966], ["Ga", 0.8302, 0.9002, 0.9328], ["O", 0.7581, 0.1316, 0.852], ["O", 0.6462, 0.6027, 0.7284], ["O", 0.6622, 0.883, 0.9077], ["O", 0.4414, 0.2701, 0.7323], ["Ga", 0.7499, 0.0781, 0.8933], ["Ga", 0.4379, 0.6089, 0.7061], ["O", 0.326, 0.1557, 0.6756], ["O", 0.0087, 0.5125, 0.9616], ["O", 0.7205, 0.3767, 0.7364], ["O", 0.41, 0.9631, 0.8461], ["Ga", 0.6419, 0.5133, 0.8634], ["Ga", 0.0921, 0.6655, 0.7056], ["O", 0.8266, 0.5241, 0.9144], ["O", 0.1875, 0.2211, 0.9109], ["Ga", 0.0962, 0.1794, 0.8196], ["O", 0.3177, 0.0485, 0.8961], ["O", 0.511, 0.0624, 0.7338], ["Zr", 0.5613, 0.2122, 0.7682], ["O", 0.9823, 0.0229, 0.9615], ["Ga", 0.2814, 0.2778, 0.7512], ["O", 0.2096, 0.5543, 0.7864], ["Ga", 0.5105, 0.8526, 0.9399], ["O", 0.342, 0.6571, 0.6774], ["Ga", 0.8895, 0.0911, 0.761], ["O", 0.5053, 0.9965, 0.9609], ["O", 0.5008, 0.4988, 0.6787], ["Zr", 0.5844, 0.9874, 0.8245], ["Ga", 0.5121, 0.202, 0.8937], ["O", 0.177, 0.0808, 0.7305], ["Ga", 0.6192, 0.9822, 0.7074], ["O", 0.9908, 0.5037, 0.6792], ["Ga", 0.2577, 0.9755, 0.8258], ["O", 0.8182, 0.6757, 0.9607], ["O", 0.6256, 0.8269, 0.8428], ["Ga", 0.9863, 0.7085, 0.9313], ["O", 0.8285, 0.6733, 0.678], ["O", 0.3404, 0.6821, 0.9606], ["O", 0.6227, 0.6155, 0.8966], ["O", 0.0159, 0.01, 0.7915], ["Ga", 0.8336, 0.3606, 0.933], ["O", 0.8553, 0.2021, 0.9596], ["O", 0.9698, 0.4154, 0.7378], ["O", 0.1776, 0.8355, 0.68], ["Ga", 0.2733, 0.8577, 0.8873], ["Ga", 0.1749, 0.5678, 0.9334], ["O", 0.4984, 0.4935, 0.9607], ["Ga", 0.3438, 0.3148, 0.9383], ["O", 0.5168, 0.638, 0.7865], ["O", 0.577, 0.4006, 0.7886], ["O", 0.6804, 0.1975, 0.9074], ["O", 0.076, 0.2385, 0.7406], ["Ga", 0.828, 0.3031, 0.7082], ["O", 0.9162, 0.0807, 0.9067], ["Zr", 0.0328, 0.8799, 0.7588], ["O", 0.0798, 0.3165, 0.8457], ["Ga", 0.4271, 0.3006, 0.8234], ["O", 0.9596, 0.8543, 0.9109], ["O", 0.1568, 0.3125, 0.6777], ["O", 0.8215, 0.1766, 0.677], ["O", 0.8856, 0.9211, 0.7339], ["Zr", 0.1055, 0.0365, 0.8858], ["Ga", 0.6604, 0.5085, 0.935], ["Zr", 0.8164, 0.8482, 0.8221], ["O", 0.1252, 0.8464, 0.8579], ["O", 0.0137, 0.3808, 0.9125], ["Ga", 0.9912, 0.6616, 0.834], ["O", 0.4211, 0.826, 0.8997], ["Ga", 0.082, 0.1495, 0.7025], ["O", 0.6769, 0.8454, 0.6782], ["Zr", 0.3349, 0.0324, 0.7105], ["O", 0.1268, 0.7964, 0.8002], ["O", 0.8283, 0.7302, 0.7834], ["Zr", 0.8933, 0.3184, 0.8249], ["Ga", 0.5949, 0.4224, 0.7075], ["O", 0.1832, 0.3491, 0.962], ["O", 0.4694, 0.4872, 0.841], ["O", 0.2911, 0.5347, 0.9036], ["Ga", 0.157, 0.4594, 0.7471], ["O", 0.4372, 0.8636, 0.7875], ["O", 0.667, 0.3362, 0.679], ["Ga", 0.2463, 0.7488, 0.7724], ["O", 0.9622, 0.677, 0.7349], ["O", 0.6853, 0.183, 0.7994], ["Ga", 0.345, 0.5297, 0.8116], ["O", 0.5034, 0.3492, 0.9136], ["O", 0.4938, 0.995, 0.6778], ["Ga", 0.8877, 0.51, 0.7587], ["O", 0.3162, 0.6186, 0.8467], ["O", 0.8983, 0.4962, 0.8003], ["O", 0.8124, 0.6625, 0.8431], ["O", 0.6656, 0.8367, 0.9624], ["O", 0.5393, 0.797, 0.7268], ["O", 0.2257, 0.8897, 0.746], ["Ga", 0.1454, 0.4765, 0.8721], ["O", 0.3282, 0.1688, 0.9627], ["O", 0.2773, 0.3224, 0.7948], ["O", 0.9895, 0.9935, 0.6766]]}, "structure_after_r2scan": {"lattice_angstrom": [[9.228, 5.328, 0.0], [-9.228, 5.328, 0.0], [0.0, 0.0, 42.849]], "sites_fractional": [["Si", 0.9981, 0.4982, 0.6406], ["Si", 0.1671, 0.8308, 0.6406], ["Si", 0.998, 0.9986, 0.639], ["Si", 0.1642, 0.3286, 0.6401], ["Si", 0.3333, 0.6625, 0.6394], ["Si", 0.3281, 0.1629, 0.6392], ["Si", 0.4978, 0.4981, 0.6401], ["Si", 0.6689, 0.8346, 0.6392], ["Si", 0.4992, 0.9968, 0.639], ["Si", 0.6628, 0.3316, 0.64], ["Si", 0.8322, 0.6661, 0.6401], ["Si", 0.8306, 0.1682, 0.6391], ["C", 0.1661, 0.6648, 0.6258], ["C", 0.3323, 0.9974, 0.6255], ["C", 0.1643, 0.1642, 0.6242], ["C", 0.3316, 0.4962, 0.6252], ["C", 0.5003, 0.8312, 0.6251], ["C", 0.4967, 0.3316, 0.6256], ["C", 0.6653, 0.6657, 0.6254], ["C", 0.8325, 0.0012, 0.6247], ["C", 0.6635, 0.1657, 0.6248], ["C", 0.8315, 0.4986, 0.6258], ["C", 0.0005, 0.8316, 0.6256], ["C", 0.9993, 0.3332, 0.6255], ["Si", 0.1662, 0.6662, 0.5812], ["Si", 0.3328, 0.9992, 0.581], ["Si", 0.1662, 0.1663, 0.5807], ["Si", 0.333, 0.499, 0.581], ["Si", 0.5003, 0.8329, 0.5809], ["Si", 0.4993, 0.3332, 0.5811], ["Si", 0.6662, 0.6664, 0.5811], ["Si", 0.8332, 0.0004, 0.5808], ["Si", 0.666, 0.1666, 0.5808], ["Si", 0.833, 0.4997, 0.5813], ["Si", 0.0004, 0.8329, 0.5812], ["Si", 0.0, 0.3335, 0.5812], ["C", 0.1667, 0.5, 0.5662], ["C", 0.3333, 0.8333, 0.5662], ["C", 0.1667, 1.0, 0.5662], ["C", 0.3333, 0.3333, 0.5662], ["C", 0.5, 0.6667, 0.5662], ["C", 0.5, 0.1667, 0.5662], ["C", 0.6667, 0.5, 0.5662], ["C", 0.8333, 0.8333, 0.5662], ["C", 0.6667, 1.0, 0.5662], ["C", 0.8333, 0.3333, 0.5662], ["C", 0.0, 0.6667, 0.5662], ["C", 0.0, 0.1667, 0.5662], ["Si", 0.1667, 0.5, 0.522], ["Si", 0.3333, 0.8333, 0.522], ["Si", 0.1667, 1.0, 0.522], ["Si", 0.3333, 0.3333, 0.522], ["Si", 0.5, 0.6667, 0.522], ["Si", 0.5, 0.1667, 0.522], ["Si", 0.6667, 0.5, 0.522], ["Si", 0.8333, 0.8333, 0.522], ["Si", 0.6667, 1.0, 0.522], ["Si", 0.8333, 0.3333, 0.522], ["Si", 0.0, 0.6667, 0.522], ["Si", 0.0, 0.1667, 0.522], ["C", 0.1667, 0.6667, 0.5073], ["C", 0.3333, 0.0, 0.5073], ["C", 0.1667, 0.1667, 0.5073], ["C", 0.3333, 0.5, 0.5073], ["C", 0.5, 0.8333, 0.5073], ["C", 0.5, 0.3333, 0.5073], ["C", 0.6667, 0.6667, 0.5073], ["C", 0.8333, 0.0, 0.5073], ["C", 0.6667, 0.1667, 0.5073], ["C", 0.8333, 0.5, 0.5073], ["C", 0.0, 0.8333, 0.5073], ["C", 0.0, 0.3333, 0.5073], ["Si", 0.1667, 0.6667, 0.4633], ["Si", 0.3333, 0.0, 0.4633], ["Si", 0.1667, 0.1667, 0.4633], ["Si", 0.3333, 0.5, 0.4633], ["Si", 0.5, 0.8333, 0.4633], ["Si", 0.5, 0.3333, 0.4633], ["Si", 0.6667, 0.6667, 0.4633], ["Si", 0.8333, 0.0, 0.4633], ["Si", 0.6667, 0.1667, 0.4633], ["Si", 0.8333, 0.5, 0.4633], ["Si", 0.0, 0.8333, 0.4633], ["Si", 0.0, 0.3333, 0.4633], ["C", 1.0, 0.5, 0.4487], ["C", 0.1667, 0.8333, 0.4487], ["C", 0.0, 0.0, 0.4487], ["C", 0.1667, 0.3333, 0.4487], ["C", 0.3333, 0.6667, 0.4487], ["C", 0.3333, 0.1667, 0.4487], ["C", 0.5, 0.5, 0.4487], ["C", 0.6667, 0.8333, 0.4487], ["C", 0.5, 1.0, 0.4487], ["C", 0.6667, 0.3333, 0.4487], ["C", 0.8333, 0.6667, 0.4487], ["C", 0.8333, 0.1667, 0.4487], ["Si", 1.0, 0.5, 0.4045], ["Si", 0.1667, 0.8333, 0.4045], ["Si", 0.0, 0.0, 0.4045], ["Si", 0.1667, 0.3333, 0.4045], ["Si", 0.3333, 0.6667, 0.4045], ["Si", 0.3333, 0.1667, 0.4045], ["Si", 0.5, 0.5, 0.4045], ["Si", 0.6667, 0.8333, 0.4045], ["Si", 0.5, 1.0, 0.4045], ["Si", 0.6667, 0.3333, 0.4045], ["Si", 0.8333, 0.6667, 0.4045], ["Si", 0.8333, 0.1667, 0.4045], ["C", 0.1667, 0.6667, 0.3898], ["C", 0.3333, 0.0, 0.3898], ["C", 0.1667, 0.1667, 0.3898], ["C", 0.3333, 0.5, 0.3898], ["C", 0.5, 0.8333, 0.3898], ["C", 0.5, 0.3333, 0.3898], ["C", 0.6667, 0.6667, 0.3898], ["C", 0.8333, 0.0, 0.3898], ["C", 0.6667, 0.1667, 0.3898], ["C", 0.8333, 0.5, 0.3898], ["C", 0.0, 0.8333, 0.3898], ["C", 0.0, 0.3333, 0.3898], ["H", 0.1667, 0.6667, 0.3648], ["H", 0.3333, 0.0, 0.3648], ["H", 0.1667, 0.1667, 0.3648], ["H", 0.3333, 0.5, 0.3648], ["H", 0.5, 0.8333, 0.3648], ["H", 0.5, 0.3333, 0.3648], ["H", 0.6667, 0.6667, 0.3648], ["H", 0.8333, 0.0, 0.3648], ["H", 0.6667, 0.1667, 0.3648], ["H", 0.8333, 0.5, 0.3648], ["H", 0.0, 0.8333, 0.3648], ["H", 0.0, 0.3333, 0.3648], ["Si", 0.0037, 0.5028, 0.0004], ["Si", 0.1611, 0.8311, 0.998], ["Si", 0.9987, 0.0036, 0.9998], ["Si", 0.1702, 0.335, 0.0009], ["Si", 0.3351, 0.6686, 0.0002], ["Si", 0.333, 0.1644, 0.0001], ["Si", 0.5007, 0.4977, 0.9995], ["Si", 0.6681, 0.8341, 0.0015], ["Si", 0.5004, 0.9993, 0.9986], ["Si", 0.6697, 0.335, 0.9997], ["Si", 0.8322, 0.6687, 0.9995], ["Si", 0.8365, 0.1715, 0.9987], ["C", 0.1687, 0.6684, 0.0144], ["C", 0.332, 0.9969, 0.0134], ["C", 0.1668, 0.1673, 0.0148], ["C", 0.3362, 0.5018, 0.0141], ["C", 0.5009, 0.8336, 0.0147], ["C", 0.5017, 0.3331, 0.0145], ["C", 0.6657, 0.6653, 0.0145], ["C", 0.8329, 0.0032, 0.0146], ["C", 0.6679, 0.1675, 0.0134], ["C", 0.8362, 0.5032, 0.0142], ["C", 0.9977, 0.8354, 0.014], ["C", 0.0026, 0.3353, 0.0146], ["Si", 0.1671, 0.6671, 0.0585], ["Si", 0.3329, 0.9989, 0.0579], ["Si", 0.1663, 0.1663, 0.0587], ["Si", 0.334, 0.5003, 0.0586], ["Si", 0.4998, 0.8333, 0.0587], ["Si", 0.5005, 0.3332, 0.0585], ["Si", 0.6663, 0.6659, 0.0587], ["Si", 0.8332, 0.001, 0.0587], ["Si", 0.6667, 0.1665, 0.0581], ["Si", 0.834, 0.5009, 0.0585], ["Si", 0.9995, 0.8337, 0.0583], ["Si", 0.0003, 0.3334, 0.0587], ["C", 0.1667, 0.5, 0.0733], ["C", 0.3333, 0.8333, 0.0733], ["C", 0.1667, 1.0, 0.0733], ["C", 0.3333, 0.3333, 0.0733], ["C", 0.5, 0.6667, 0.0733], ["C", 0.5, 0.1667, 0.0733], ["C", 0.6667, 0.5, 0.0733], ["C", 0.8333, 0.8333, 0.0733], ["C", 0.6667, 1.0, 0.0733], ["C", 0.8333, 0.3333, 0.0733], ["C", 0.0, 0.6667, 0.0733], ["C", 0.0, 0.1667, 0.0733], ["Si", 0.1667, 0.5, 0.1175], ["Si", 0.3333, 0.8333, 0.1175], ["Si", 0.1667, 1.0, 0.1175], ["Si", 0.3333, 0.3333, 0.1175], ["Si", 0.5, 0.6667, 0.1175], ["Si", 0.5, 0.1667, 0.1175], ["Si", 0.6667, 0.5, 0.1175], ["Si", 0.8333, 0.8333, 0.1175], ["Si", 0.6667, 1.0, 0.1175], ["Si", 0.8333, 0.3333, 0.1175], ["Si", 0.0, 0.6667, 0.1175], ["Si", 0.0, 0.1667, 0.1175], ["C", 0.1667, 0.6667, 0.1322], ["C", 0.3333, 0.0, 0.1322], ["C", 0.1667, 0.1667, 0.1322], ["C", 0.3333, 0.5, 0.1322], ["C", 0.5, 0.8333, 0.1322], ["C", 0.5, 0.3333, 0.1322], ["C", 0.6667, 0.6667, 0.1322], ["C", 0.8333, 0.0, 0.1322], ["C", 0.6667, 0.1667, 0.1322], ["C", 0.8333, 0.5, 0.1322], ["C", 0.0, 0.8333, 0.1322], ["C", 0.0, 0.3333, 0.1322], ["Si", 0.1667, 0.6667, 0.1763], ["Si", 0.3333, 0.0, 0.1763], ["Si", 0.1667, 0.1667, 0.1763], ["Si", 0.3333, 0.5, 0.1763], ["Si", 0.5, 0.8333, 0.1763], ["Si", 0.5, 0.3333, 0.1763], ["Si", 0.6667, 0.6667, 0.1763], ["Si", 0.8333, 0.0, 0.1763], ["Si", 0.6667, 0.1667, 0.1763], ["Si", 0.8333, 0.5, 0.1763], ["Si", 0.0, 0.8333, 0.1763], ["Si", 0.0, 0.3333, 0.1763], ["C", 1.0, 0.5, 0.1909], ["C", 0.1667, 0.8333, 0.1909], ["C", 0.0, 0.0, 0.1909], ["C", 0.1667, 0.3333, 0.1909], ["C", 0.3333, 0.6667, 0.1909], ["C", 0.3333, 0.1667, 0.1909], ["C", 0.5, 0.5, 0.1909], ["C", 0.6667, 0.8333, 0.1909], ["C", 0.5, 1.0, 0.1909], ["C", 0.6667, 0.3333, 0.1909], ["C", 0.8333, 0.6667, 0.1909], ["C", 0.8333, 0.1667, 0.1909], ["Si", 1.0, 0.5, 0.235], ["Si", 0.1667, 0.8333, 0.235], ["Si", 0.0, 0.0, 0.235], ["Si", 0.1667, 0.3333, 0.235], ["Si", 0.3333, 0.6667, 0.235], ["Si", 0.3333, 0.1667, 0.235], ["Si", 0.5, 0.5, 0.235], ["Si", 0.6667, 0.8333, 0.235], ["Si", 0.5, 1.0, 0.235], ["Si", 0.6667, 0.3333, 0.235], ["Si", 0.8333, 0.6667, 0.235], ["Si", 0.8333, 0.1667, 0.235], ["C", 0.1667, 0.6667, 0.2498], ["C", 0.3333, 0.0, 0.2498], ["C", 0.1667, 0.1667, 0.2498], ["C", 0.3333, 0.5, 0.2498], ["C", 0.5, 0.8333, 0.2498], ["C", 0.5, 0.3333, 0.2498], ["C", 0.6667, 0.6667, 0.2498], ["C", 0.8333, 0.0, 0.2498], ["C", 0.6667, 0.1667, 0.2498], ["C", 0.8333, 0.5, 0.2498], ["C", 0.0, 0.8333, 0.2498], ["C", 0.0, 0.3333, 0.2498], ["H", 0.1667, 0.6667, 0.2747], ["H", 0.3333, 0.0, 0.2747], ["H", 0.1667, 0.1667, 0.2747], ["H", 0.3333, 0.5, 0.2747], ["H", 0.5, 0.8333, 0.2747], ["H", 0.5, 0.3333, 0.2747], ["H", 0.6667, 0.6667, 0.2747], ["H", 0.8333, 0.0, 0.2747], ["H", 0.6667, 0.1667, 0.2747], ["H", 0.8333, 0.5, 0.2747], ["H", 0.0, 0.8333, 0.2747], ["H", 0.0, 0.3333, 0.2747], ["O", 0.2443, 0.1181, 0.8424], ["Zr", 0.4906, 0.6683, 0.8806], ["Ga", 0.7776, 0.7683, 0.7047], ["Ga", 0.0306, 0.2107, 0.9356], ["Ga", 0.6547, 0.5587, 0.7734], ["O", 0.1387, 0.6748, 0.9094], ["O", 0.6874, 0.3491, 0.9615], ["O", 0.3355, 0.445, 0.7351], ["O", 0.2267, 0.6284, 0.7325], ["O", 0.7372, 0.9183, 0.7881], ["O", 0.9647, 0.9815, 0.85], ["O", 0.967, 0.1912, 0.7945], ["O", 0.0073, 0.4837, 0.8526], ["O", 0.5765, 0.2908, 0.8557], ["O", 0.1336, 0.8109, 0.9611], ["Ga", 0.5659, 0.7844, 0.7685], ["O", 0.7722, 0.0908, 0.7327], ["O", 0.3916, 0.101, 0.797], ["Ga", 0.834, 0.8834, 0.9334], ["O", 0.7616, 0.1092, 0.8519], ["O", 0.6607, 0.5843, 0.7299], ["O", 0.666, 0.8633, 0.9076], ["O", 0.4476, 0.2543, 0.7327], ["Ga", 0.7526, 0.059, 0.8933], ["Ga", 0.4152, 0.5901, 0.7056], ["O", 0.3094, 0.1475, 0.6773], ["O", 0.0103, 0.5044, 0.9615], ["O", 0.7278, 0.3525, 0.7363], ["O", 0.4135, 0.9375, 0.8457], ["Ga", 0.6448, 0.4906, 0.8637], ["Ga", 0.1074, 0.6546, 0.7049], ["O", 0.8313, 0.5094, 0.9149], ["O", 0.1908, 0.2064, 0.9109], ["Ga", 0.1015, 0.1531, 0.8197], ["O", 0.3204, 0.0276, 0.8964], ["O", 0.514, 0.0422, 0.7339], ["Zr", 0.5697, 0.192, 0.7682], ["O", 0.9843, 0.0164, 0.9617], ["Ga", 0.288, 0.2576, 0.7521], ["O", 0.218, 0.531, 0.7869], ["Ga", 0.5123, 0.8426, 0.9406], ["O", 0.3343, 0.6557, 0.6773], ["Ga", 0.8963, 0.0639, 0.7595], ["O", 0.5068, 0.9886, 0.9608], ["O", 0.4985, 0.498, 0.6795], ["Zr", 0.5893, 0.9635, 0.8241], ["Ga", 0.5146, 0.1825, 0.8946], ["O", 0.183, 0.0588, 0.7316], ["Ga", 0.6193, 0.9608, 0.7064], ["O", 0.996, 0.4981, 0.6792], ["Ga", 0.2611, 0.9508, 0.8254], ["O", 0.8188, 0.6694, 0.9602], ["O", 0.63, 0.804, 0.8429], ["Ga", 0.9914, 0.693, 0.9317], ["O", 0.8291, 0.6693, 0.6781], ["O", 0.3422, 0.6737, 0.9608], ["O", 0.6267, 0.5967, 0.8965], ["O", 0.0278, 0.9806, 0.7931], ["Ga", 0.8363, 0.3452, 0.9336], ["O", 0.8572, 0.195, 0.96], ["O", 0.9757, 0.3893, 0.7393], ["O", 0.1802, 0.8282, 0.6803], ["Ga", 0.2765, 0.8371, 0.8868], ["Ga", 0.1779, 0.5489, 0.9341], ["O", 0.5007, 0.4855, 0.9602], ["Ga", 0.3486, 0.3082, 0.9377], ["O", 0.5266, 0.6156, 0.7875], ["O", 0.5853, 0.3775, 0.7892], ["O", 0.6843, 0.1799, 0.9077], ["O", 0.0865, 0.2179, 0.7399], ["Ga", 0.8324, 0.2767, 0.7111], ["O", 0.9183, 0.0646, 0.9073], ["Zr", 0.0405, 0.8564, 0.7586], ["O", 0.0847, 0.2923, 0.8456], ["Ga", 0.4333, 0.2752, 0.8236], ["O", 0.9666, 0.8408, 0.9114], ["O", 0.1636, 0.3161, 0.6781], ["O", 0.816, 0.1676, 0.6771], ["O", 0.8871, 0.8961, 0.7356], ["Zr", 0.1121, 0.0207, 0.8865], ["Ga", 0.6639, 0.4952, 0.9352], ["Zr", 0.8236, 0.8249, 0.8227], ["O", 0.1282, 0.8218, 0.8573], ["O", 0.0185, 0.3653, 0.9129], ["Ga", 0.9955, 0.6358, 0.8336], ["O", 0.427, 0.8106, 0.9001], ["Ga", 0.1184, 0.1493, 0.6999], ["O", 0.6793, 0.8426, 0.6785], ["Zr", 0.34, 0.0166, 0.7102], ["O", 0.1354, 0.7725, 0.7995], ["O", 0.8382, 0.7067, 0.7844], ["Zr", 0.9008, 0.2933, 0.8242], ["Ga", 0.5932, 0.4106, 0.7076], ["O", 0.1833, 0.3437, 0.9618], ["O", 0.4728, 0.4595, 0.8411], ["O", 0.2969, 0.5173, 0.9044], ["Ga", 0.1608, 0.4325, 0.7483], ["O", 0.4448, 0.8387, 0.7872], ["O", 0.6548, 0.3273, 0.6784], ["Ga", 0.2545, 0.7263, 0.772], ["O", 0.975, 0.6564, 0.7354], ["O", 0.6919, 0.159, 0.799], ["Ga", 0.3539, 0.5073, 0.8123], ["O", 0.5073, 0.3323, 0.9137], ["O", 0.4943, 0.9869, 0.6778], ["Ga", 0.8949, 0.489, 0.7584], ["O", 0.3223, 0.594, 0.8472], ["O", 0.9047, 0.4728, 0.8001], ["O", 0.8172, 0.6386, 0.8438], ["O", 0.6677, 0.8322, 0.9628], ["O", 0.5407, 0.773, 0.7267], ["O", 0.235, 0.8671, 0.7449], ["Ga", 0.1504, 0.452, 0.8725], ["O", 0.3285, 0.1636, 0.9629], ["O", 0.2837, 0.2991, 0.7953], ["O", 0.9918, 0.9946, 0.677]]}, "definitions": "The barrier for holes is the channel's valence edge less the insulator's, and that for electrons is the insulator's conduction edge less the channel's. By our own rule, the glass's valence edge passes over one filled level for every 20 anions, which in oxides usually puts it 0.2 to 0.7 eV under the highest, and with nitrogen can put it further. Its conduction edge passes over up to as many empty levels that are spread over fewer than ten atoms.", "run_times": ["r²SCAN and HSE06 on the channel's crystal (8 atoms): 8 s on 16 vCPUs (Intel Xeon).", "melt, quench and vibrations of the glass with PET-MAD, 6 runs (117 atoms): 2,547 to 2,969 s each on 4 vCPUs (AMD EPYC).", "r²SCAN relaxation of the glass in the DFT code, 6 runs (117 atoms): 190 to 483 s each on 16 vCPUs (AMD EPYC, Intel Xeon).", "levels of the glass in the DFT code, once with HSE06 and twice with dielectric-dependent PBE0, 6 runs (117 atoms): 322 to 690 s each on 16 vCPUs (AMD EPYC, Intel Xeon).", "melt and quench of the insulator on the channel with PET-MAD, 10 runs (284 atoms): 538 to 1,814 s each on 16 vCPUs (AMD EPYC, Intel Xeon).", "r²SCAN relaxation of the stack in the DFT code, 10 runs (380 atoms): 202 to 632 s each on 16 vCPUs (Intel Xeon)."]}